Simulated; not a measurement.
{"formula": "GdVF6", "space_group": "Fm-3m", "property": "magnetic ground state among collinear orders", "method": {"name": "r²SCAN+U (U = 1 eV on V)", "program": "dft", "known_error": "On oxides and halides with a U in our tests, it told rightly whether a magnet has a net moment or is an antiferromagnet in 158 of 184, missed measured ordered moments by 0.3 μB on average, and gave an order to 10 of 11 that really have none. Its competing phases and elements may have used any of our builds. Put on one zero, their energies agreed within 0.13 meV per atom in nine of ten, but about one magnetic run in fifty ended in another state."}, "notes": ["The moments are spins alone, and a site's is that within a sphere whose radius is about 0.4 of its atom's shortest bond.", "In our tests on five chlorides and bromides, the gap in r²SCAN with a U was up to 1.5 eV too narrow. We have tested no fluoride, whose gap may be several eV too narrow."], "caution": "Some of these results are doubtful; see the notes after them.", "values": {"magnetic_order": "ferrimagnetic", "kind_of_order_is_decided_in_this_method": false, "net_moment_μB_per_formula_unit": 5.0, "magnetisation_T": 0.41, "site_moments_μB": {"Gd": 6.84, "V": -1.54}, "list_of_orders": [{"order": "the ground state's order (spins opposed in none of the V–V pairs at 5.88 Å, none of the Gd–Gd pairs at 5.88 Å and all of the Gd–V pairs at 4.16 Å)", "energy_meV_per_magnetic_atom": -1.7}, {"order": "spins opposed in 2/3 of the V–V pairs at 5.88 Å, 2/3 of the Gd–Gd pairs at 5.88 Å and 2/3 of the Gd–V pairs at 4.16 Å", "energy_meV_per_magnetic_atom": -1.2}, {"order": "spins opposed in half of the V–V pairs at 5.88 Å, half of the Gd–Gd pairs at 5.88 Å and half of the Gd–V pairs at 4.16 Å", "energy_meV_per_magnetic_atom": -1.0}, {"order": "parallel spins", "energy_meV_per_magnetic_atom": 0}]}, "structure": {"cell": {"a": 8.316}, "sites": [["Gd", "4a", 0, 0, 0], ["V", "4b", 0.5, 0.5, 0.5], ["F", "24e", 0.2667, 0, 0]], "relaxed_in": "r²SCAN+U (U = 1 eV on V)", "starting_structure": "a calculated one from the Open Quantum Materials Database"}, "ground_state": {"method": "r²SCAN+U", "program": "dft", "energy_above_hull_meV_per_atom": 71}, "notes_on_the_results": {"notes": ["By their coarse meshes of k-points, the list's energies can be several meV off.", "The magnetic order is undecided, since the lowest states are too close to rank with confidence. One of them has opposed spins and no net moment, and the values are for another. Spins are opposed in all of the Gd–V pairs at 4.16 Å and in none of the Gd–Gd pairs at 5.88 Å.", "This is the lowest state found from six collinear starts. The list's distances and energies, per Gd or V atom, are from rougher runs with fewer k-points, on the structure relaxed from parallel spins. With the two compared states relaxed and with the full k-points, this state lies 1.6 meV per Gd or V atom below parallel spins. The gap depends on the order: in r²SCAN+U and on the same k-points, another state, with opposed spins and no net moment, has a gap that is 0.09 eV wider. The list leaves out further states, from −0.7 up.", "The electrons with a U may settle in several states, and this is the lowest that a search found in this cell. The orbitals with a U have less symmetry than the starting structure, and the atoms were free to follow. A run that starts from free atoms' orbitals, with high parallel spins, ends instead in a metal. That lies 69 meV per atom above the lowest state that a search of the orbitals finds, with both on a starting guess that a learned potential had relaxed and DFT hadn't."]}}